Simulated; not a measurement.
{"formula": "Ba2VO(PO4)2", "space_group": "C2/c", "property": "core-level binding energy in X-ray photoemission", "of": {"line": "Ba 3d5/2"}, "method": {"name": "HSE06 without the valence electrons' spin–orbit coupling, with a core electron taken out of one atom in a supercell of 84 atoms, and the valence electrons relaxed (ΔSCF)", "program": "dft", "known_error": "In our tests without moments, this calculation in HSE06 put 15 measured lines of elements past Ti too low by 0.4 to 2.8 eV, and in our runs it put the 3d lines of Ba and Cs about 5 eV below estimates that add r²SCAN's shift to the metal's measured line, so only differences between one element's crystals should be set against measurements."}, "notes": ["The spins were started in the crystal's ferromagnetic order, but without its U.", "Counted from the valence band's top, an energy tells as much of that top as of the atom's charge, and a spectrum that is counted from the Fermi level would lie higher.", "The energies are the calculation's own, with no measured line to set their scale. In the supercell, the DFT code's search for a lower state of the electrons was off. Satellites, vibrations and surfaces are left out.", "The remaining notes are on the crystal's structure and ground state.", "A measured crystal that otherwise matches it is reported with a distortion to a lower symmetry, which the calculated one lacks.", "r²SCAN+U can choose the wrong magnetic order, or give one to a crystal that really has none.", "A U can give moments to a compound with one d electron that really has none, as it does the metal SrVO₃, and VO₂, whose ions really pair."], "caution": "The crystal's structure or ground state is in some doubt; see the notes after the results.", "values": {"binding_energy_from_the_valence_band_top_eV": 774.35, "counted_from": "the valence band's top"}, "structure": {"cell": {"a": 17.633, "b": 5.483, "c": 9.453, "beta": 110.28}, "sites": [["Ba", "8f", 0.1628, 0.0183, 0.3271], ["V", "4e", 0, 0.5655, 0.25], ["P", "8f", 0.1306, 0.4687, 0.5743], ["O", "4e", 0, 0.8626, 0.25], ["O", "8f", 0.0557, 0.4008, 0.4351], ["O", "8f", 0.1037, 0.4867, 0.7149], ["O", "8f", 0.1693, 0.2901, 0.0581], ["O", "8f", 0.1909, 0.2571, 0.6016]], "relaxed_in": "r²SCAN+U (U = 1 eV on V)", "starting_structure": "a measured one from the Crystallography Open Database"}, "ground_state": {"method": "r²SCAN+U", "program": "dft", "energy_above_hull_meV_per_atom": 0, "magnetic_order": "ferromagnetic", "kind_of_order_is_decided_in_this_method": false}, "notes_on_the_results": {"notes": ["The hole leaves the supercell charged. The DFT code adds 0.60 eV for its periodic images, with the electrons' permittivity of 3.0 to 3.2 that it gives in PBEsol+U.", "The remaining notes are on the crystal's structure and ground state.", "The crystal's relaxation began in space group C2 with 28 atoms in the primitive cell, and ended within 0.03 Å of the higher symmetry of space group C2/c.", "The magnetic order is undecided, since the lowest states are too close to rank with confidence."]}, "run_times": {"this_property": ["HSE06 single point (28 atoms, 9 k-points, spin-polarised): 2.9 min on 16 vCPUs (AMD EPYC).", "PBEsol+U DFPT permittivity and Born charges with their ground state (28 atoms, 48 k-points, further k-points of its own for the field's response, spin-polarised): 81 s on 16 vCPUs (AMD EPYC).", "pydefect, image-charge correction: 1 s on 4 vCPUs (Intel Xeon).", "HSE06 ΔSCF core-level binding energy from a ground state and a core-hole run (84 atoms, 3 k-points, spin-polarised): 33 min on 32 vCPUs (AMD EPYC).", "r²SCAN+U single point (28 atoms, 9 k-points, spin-polarised): 21 s on 4 vCPUs (AMD EPYC).", "r²SCAN single point (28 atoms, 9 k-points, spin-polarised): 35 s on 4 vCPUs (AMD EPYC).", "r²SCAN ΔSCF core-level binding energy from a ground state and a core-hole run, with its SCF unconverged (84 atoms, 3 k-points, spin-polarised): 6.1 min on 16 vCPUs (AMD EPYC).", "Together these used 20 vCPU-hours."]}}